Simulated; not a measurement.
{"formula": "Ba8Bi3SbBr4", "space_group": "R-3m", "property": "orbital make-up of the electronic states", "method": {"name": "r²SCAN+rVV10, with Löwdin's projections of the states", "program": "our DFT code", "known_error": "In our tests on 61 crystals, our DFT code and VASP agreed within 0.05 eV on a centre and 1 point on a share nine times in ten, but another choice of orbitals often changes a share by 10 to 60% of itself, and typically moves a centre by 0.1 eV, or by 0.3 for an early metal's d and 0.7 for a metal's p."}, "notes": ["Our DFT code projects the states on free atoms' orbitals, made orthogonal by Löwdin's method, and our own script averages over energy, so counts and shares are approximate.", "A shell's centre is the mean energy of the middle 80% of its filled states, over all its element's atoms, and its marks are the means around their 10% and 90% points. Its count includes its share of the bonds, so a formally empty shell has one too.", "Energies are from the valence-band top, and states are counted down to −17 eV. A shell may have gaps between its marks, so its centre is a mean and needn't be a level. Weight in a distant band can pull a mark far out, and the centre too.", "The shares of the highest filled and the lowest empty state are means over any states that are degenerate with them. Those within 0.3 eV can differ, since a flatter band nearby can outweigh that state.", "The rest of the states lies in shells that aren't named, such as most elements' outer s, or in no orbital, as between the atoms. Most metals' empty p shells aren't projected on, so their neighbours' counts and shares take in part of that weight.", "The empty d shell of Ba is projected on for the shares, and not for the counts.", "The d shell of Ba is wide enough to take in part of the neighbours' states, so its weight in the filled states can be too high.", "These states are calculated without spin–orbit coupling, which would split Ba 5p, Bi 6p, Br 4p and Sb 5p, and could mix or swap the make-up of the band edges.", "The remaining notes are on the crystal's structure and ground state.", "The ground state's two gaps alone don't show whether spin–orbit coupling has inverted the bands.", "Without spin–orbit coupling, the gap in r²SCAN+rVV10 of a compound of Pb, Bi or Po can be far wider than the real one, as it is in PbTe and Bi₂Te₃.", "With spin–orbit coupling a gap in r²SCAN+rVV10 is usually too narrow, unless the bands are inverted, so it needn't be nearer the real one than the gap without."], "structure": {"cell": {"a": 10.093, "c": 22.926}, "sites": [["Ba", "6c", 0, 0, 0.2467], ["Ba", "18h", 0.1656, 0.8344, 0.5797], ["Bi", "9d", 0.5, 0, 0.5], ["Sb", "3b", 0, 0, 0.5], ["Br", "3a", 0, 0, 0], ["Br", "9e", 0.5, 0, 0]], "relaxed_in": "r²SCAN+rVV10", "starting_structure": "a calculated one from the Alexandria database"}, "values": {"filled_shells": {"Ba 5p": {"electrons_per_atom": 6.0, "centre_eV": -13.48, "lower_mark_eV": -13.7, "upper_mark_eV": -13.4}, "Bi 6s": {"electrons_per_atom": 1.8, "centre_eV": -9.03, "lower_mark_eV": -9.8, "upper_mark_eV": -9.0}, "Bi 6p": {"electrons_per_atom": 5.0, "centre_eV": -0.51, "lower_mark_eV": -1.1, "upper_mark_eV": -0.1}, "Sb 5s": {"electrons_per_atom": 1.8, "centre_eV": -7.45, "lower_mark_eV": -7.8, "upper_mark_eV": -7.4}, "Sb 5p": {"electrons_per_atom": 5.0, "centre_eV": -0.63, "lower_mark_eV": -1.1, "upper_mark_eV": -0.2}, "Br 4p": {"electrons_per_atom": 5.8, "centre_eV": -4.46, "lower_mark_eV": -4.7, "upper_mark_eV": -4.3}}, "shares_within_0.3_eV_of_the_valence_band_top_percent": {"Bi 6p": 53, "Ba 5d": 31, "Sb 5p": 13, "Br 4p": 1, "the rest": 3}, "shares_within_0.3_eV_of_the_conduction_band_bottom_percent": {"Ba 5d": 93, "Bi 6p": 2, "Br 4p": 1, "the rest": 4}, "shares_of_the_highest_filled_state_percent": {"Bi 6p": 63, "Ba 5d": 28, "Br 4p": 4, "Sb 5p": 4, "the rest": 2}, "shares_of_the_lowest_empty_state_percent": {"Ba 5d": 96, "the rest": 4}}, "ground_state": {"method": "r²SCAN+rVV10", "program": "our DFT code", "energy_above_hull_meV_per_atom": 45, "magnetic_order": "none"}, "notes_on_the_results": {"notes": ["The highest energy at which Ba 5p holds most of the states is −13.33 eV, and the next band begins 4.20 eV above that."]}, "run_times": {"this_property": ["Our DFT code, r²SCAN+rVV10 single point with density of states, 2 runs (16 atoms, 4×4×4 k-mesh, 7×7×7 k-mesh for the density of states): 58 to 64 s each on 16 vCPUs (Intel Xeon).", "Of these, the runs added for the analysis of the shells (methods run: r²SCAN+rVV10) used 17 vCPU-minutes.", "Of these, the runs added for the analysis of the band edges (methods run: r²SCAN+rVV10) used 15 vCPU-minutes.", "A calculation may also rest on runs that weren't added for it."]}}